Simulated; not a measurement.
{"formula": "C18H14N4S3", "space_group": "C2/c", "property": "electric field gradients and quadrupole couplings", "method": {"name": "r²SCAN+rVV10", "program": "dft", "known_error": "In our tests on 74 crystals, 83 quadrupole couplings of various elements lay typically 10% from the measured ones, and within 25% four times in five, though small ones can be far off."}, "notes": ["The gradients are for atoms at rest. Vzz is the tensor's principal value of largest size. A coupling is the size of eQVzz/h, for the isotope's tabulated quadrupole moment Q (Stone, IAEA, INDC(NDS)-0833, 2021). A site's number counts its element's sites in the structure's order.", "Our tests had no ²H, and no ¹⁴N in a molecule. Where water or a CH₃, NH₃ or NH₄ group turns, a measured coupling is an average, and can be far smaller."], "caution": "Some of these results are doubtful; see the notes after them.", "structure": {"cell": {"a": 13.645, "b": 12.056, "c": 11.913, "beta": 124}, "sites": [["C", "8f", 0.0089, 0.2265, 0.3907], ["C", "8f", 0.0353, 0.4177, 0.3219], ["C", "8f", 0.0425, 0.3787, 0.8224], ["C", "8f", 0.079, 0.4808, 0.8932], ["C", "8f", 0.0859, 0.1237, 0.4302], ["C", "8f", 0.1401, 0.3765, 0.542], ["C", "8f", 0.1473, 0.4909, 0.532], ["C", "8f", 0.1964, 0.3368, 0.6758], ["C", "8f", 0.2478, 0.4225, 0.7664], ["H", "8f", 0.0304, 0.231, 0.0506], ["H", "8f", 0.034, 0.0509, 0.4209], ["H", "8f", 0.0643, 0.2243, 0.2153], ["H", "8f", 0.119, 0.1106, 0.3664], ["H", "8f", 0.1626, 0.1289, 0.5349], ["H", "8f", 0.1993, 0.2519, 0.7063], ["H", "8f", 0.204, 0.0823, 0.1246], ["N", "8f", 0.0728, 0.3309, 0.4137], ["N", "8f", 0.0744, 0.2771, 0.8755], ["S", "4e", 0, 0.8091, 0.25], ["S", "8f", 0.227, 0.4499, 0.1894]], "relaxed_in": "r²SCAN+rVV10", "starting_structure": "a measured one from the Crystallography Open Database"}, "values": {"sites": {"C1": {"Vzz_1e21_V_per_m2": 3.57, "asymmetry": 0.29}, "C2": {"Vzz_1e21_V_per_m2": -1.82, "asymmetry": 0.71}, "C3": {"Vzz_1e21_V_per_m2": -1.86, "asymmetry": 0.82}, "C4": {"Vzz_1e21_V_per_m2": -0.54, "asymmetry": 0.85}, "C5": {"Vzz_1e21_V_per_m2": 0.69, "asymmetry": 0.37}, "C6": {"Vzz_1e21_V_per_m2": -1.86, "asymmetry": 0.56}, "C7": {"Vzz_1e21_V_per_m2": -1.59, "asymmetry": 0.87}, "C8": {"Vzz_1e21_V_per_m2": 1.56, "asymmetry": 0.46}, "C9": {"Vzz_1e21_V_per_m2": -2.1, "asymmetry": 0.56}, "H1": {"Vzz_1e21_V_per_m2": 2.57, "asymmetry": 0.07, "isotope": "2H", "quadrupole_coupling_size_MHz": 0.178, "highest_NQR_line_MHz": 0.136}, "H2": {"Vzz_1e21_V_per_m2": 2.8, "asymmetry": 0.03, "isotope": "2H", "quadrupole_coupling_size_MHz": 0.193, "highest_NQR_line_MHz": 0.146}, "H3": {"Vzz_1e21_V_per_m2": 2.75, "asymmetry": 0.07, "isotope": "2H", "quadrupole_coupling_size_MHz": 0.19, "highest_NQR_line_MHz": 0.146}, "H4": {"Vzz_1e21_V_per_m2": 2.79, "asymmetry": 0.04, "isotope": "2H", "quadrupole_coupling_size_MHz": 0.193, "highest_NQR_line_MHz": 0.147}, "H5": {"Vzz_1e21_V_per_m2": 2.81, "asymmetry": 0.03, "isotope": "2H", "quadrupole_coupling_size_MHz": 0.194, "highest_NQR_line_MHz": 0.147}, "H6": {"Vzz_1e21_V_per_m2": 2.96, "asymmetry": 0.07, "isotope": "2H", "quadrupole_coupling_size_MHz": 0.204, "highest_NQR_line_MHz": 0.157}, "H7": {"Vzz_1e21_V_per_m2": 2.98, "asymmetry": 0.09, "isotope": "2H", "quadrupole_coupling_size_MHz": 0.206, "highest_NQR_line_MHz": 0.159}, "N1": {"Vzz_1e21_V_per_m2": -8.0, "asymmetry": 0.08, "Vzz_axis": "at 79° to its shortest bond (to C)", "isotope": "14N", "quadrupole_coupling_size_MHz": 3.95, "highest_NQR_line_MHz": 3.05}, "N2": {"Vzz_1e21_V_per_m2": -6.94, "asymmetry": 0.41, "Vzz_axis": "at 44° to its shortest bond (to C)", "isotope": "14N", "quadrupole_coupling_size_MHz": 3.43, "highest_NQR_line_MHz": 2.92}, "S1": {"Vzz_1e21_V_per_m2": 21.9, "asymmetry": 0.37, "isotope": "33S", "quadrupole_coupling_size_MHz": 36.8, "highest_NQR_line_MHz": 18.8}, "S2": {"Vzz_1e21_V_per_m2": 17.7, "asymmetry": 0.71, "isotope": "33S", "quadrupole_coupling_size_MHz": 29.8, "highest_NQR_line_MHz": 16.1}}}, "ground_state": {"method": "r²SCAN+rVV10", "program": "dft", "energy_above_hull_meV_per_atom": 233, "magnetic_order": "none"}, "notes_on_the_results": {"notes": ["By Löwdin's projections, N1's p orbital along the axis of Vzz holds 1.55 electrons, and the two across it 1.17 each on average; N2's p orbital along the axis of Vzz holds 1.56 electrons, and the two across it 1.20 each on average. These counts move charge from anions to cations, so they compare only between sites with like neighbours, and to about 0.03 electron. In our tests such counts followed large changes of a gradient, but not always those of about 10%.", "Where the asymmetry is near 1, Vzz's sign and axis say little.", "The remaining notes are on the crystal's structure and ground state.", "In our tests on crystals of molecules, so narrow a gap in r²SCAN+rVV10 was typically 25 to 40% narrower than HSE06's, which may itself be too narrow."]}, "run_times": {"this_property": ["r²SCAN+rVV10 single point with electric field gradients (78 atoms, 45 k-points): 26 s on 16 vCPUs (Intel Xeon).", "r²SCAN+rVV10 single point (78 atoms, 45 k-points): 23 s on 16 vCPUs (AMD EPYC).", "Together these used 13 vCPU-minutes."]}}